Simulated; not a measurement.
{"subject": "Diffusion of one Au adatom on Ta(110)", "series": ["Adatoms on Ta(110), in which the adatom changes", "Au adatoms on metals' bcc (110) faces, in which the substrate's metal changes"], "substrate": "The cell has Ta₆₄ and one adatom, in 11.41 × 11.41 Å at 109°, and is 22.5 Å high. It was cut from the bcc crystal (a = 3.294 Å in r²SCAN+rVV10), with close-packed rows along x, and its lowest 32 atoms are held. The clean slab was relaxed in each semilocal method, also from one random shake, which found nothing lower by over 0.02 eV. No other reconstruction was tried, whatever the real face does.", "method": {"r²SCAN+rVV10": "Plane-wave PAW in the DFT code, with a cutoff of 450 eV (the middle of a smooth one), 3 × 3 k-points centred on Γ, Gaussian smearing of 0.15 eV extrapolated to zero, and a dipole correction. Sites and saddles were run without spin, unless a test of each found a lower magnetic state. Each site and saddle is converged to 0.03 eV/Å on DFT's own forces, and each saddle's DFT curvature along its path is negative or nearly zero, unless a doubt says otherwise. Forces had an SCF tolerance of 1e-6 eV an atom, which is looser than the default. Each energy had the default, and the program's search for lower electronic states.", "PBEsol": "Converged in the same way at its own lattice constant (-0.4%), with a cutoff of 420 eV. Its points began at r²SCAN+rVV10's, and it had no search of its own for other sites or paths.", "RPBE": "Converged in the same way at its own lattice constant (+1.4%), with a cutoff of 420 eV. Its points began at r²SCAN+rVV10's, and it had no search of its own for other sites or paths.", "search": "The learned potential PET-MAD-S v1.6.0 and then PET-OMAD-S v1.0.0, corrected to this case's 8 r²SCAN+rVV10 points, proposed the structures. From 6 unlike places it found 1 site and traced 2 paths between sites, and 2 exchanges with one surface atom, of which DFT followed the lowest if it came within about 0.6 eV of the hops. Every energy here is DFT's, but which sites a saddle joins, and the stability of each point in other directions, rest on that corrected potential. An exchange that DFT didn't follow can still end far below the adatom's lowest site.", "left_out": "The energies have no zero-point or thermal part, and no spin–orbit coupling. The cell is neutral, and the surface has no defects but those named."}, "known_errors": ["Against 87 measured barriers on flat faces, mostly of metals, r²SCAN+rVV10's median error is 26% (0.08 eV), more often too high than too low, which misses our mark of 20%. Between cases that share an adatom or a substrate and differ by over 0.1 eV, it has the right order in 169 of 186 pairs, with a mean error of 47% of the mean difference. The measurements have errors too, and those of different laboratories sometimes differ severalfold. On the 67 that all three have, the median errors are 25% in r²SCAN+rVV10, 26% in PBEsol and 19% in RPBE.", "Against 26 measured adsorption energies of metal atoms, nearly all on metals, r²SCAN+rVV10's median error is 26% (0.53 eV; always guessing the measured median gives 15%), and it binds too strongly in 21. That misses our mark of 10%.", "A harder search from other starts, begun on another potential, was made for 24 random cases of this sort. It changed none of 31 barriers by over 0.03 eV, and 2 more had a value in only one of the searches. Rearranged structures are only met by chance, and it met one over 0.1 eV below the usual search's lowest in 1 of those cases. In one its lowest site was 1.6 eV (20%) higher.", "In 15 random cases on flat metals, two more layers with a finer k-mesh and more vacuum changed barriers by a mean of 0.01 eV (2% of their mean size) and at most 0.03 eV, and adsorption energies by a mean of 0.04 eV (1% or less of their mean size) and at most 0.14 eV. In 1 case the larger cell gave no barrier. In one more the two cells' lowest sites were unlike structures, 2.8 eV apart.", "In 11 random cases on flat metals, a wider cell changed barriers by a mean of 0.01 eV (3% of their mean size) and at most 0.07 eV, and adsorption energies by a mean of 0.04 eV (1% of their mean size) and at most 0.11 eV. In one more the two cells' lowest sites were unlike structures, 1.1 eV apart."], "meanings": "An adsorption energy is from the clean slab and the free atom, and is negative where the atom binds. A barrier for hopping is the highest saddle on the lowest route that was found from the adatom's lowest site to a copy of it, less that site's energy. A structure counts as rearranged, and not as a site, if an atom of the slab has left its place, or if the adatom lies over 2 Å below where it would touch the slab from above (by covalent radii).", "energies_eV": {"barrier for hopping, in the easiest direction": {"r²SCAN+rVV10": 0.414, "PBEsol": 0.418, "RPBE": 0.341}, "adsorption energy": {"r²SCAN+rVV10": -4.784, "PBEsol": -4.611, "RPBE": -3.698}}, "agreement_between_methods": ["The barrier for hopping spans 0.077 eV among these 3 methods, or 20% of their mean size.", "The adsorption energy spans 1.086 eV among these 3 methods, or 25% of their mean size.", "They agree on the sign of each energy that more than one of them gives."], "rates_per_second": {"about": "At 25, 100, 250 and 400 °C, for crossing one copy of that saddle from the site that its barrier counts from, by transition-state theory with no tunnelling or recrossing. Every method takes r²SCAN+rVV10's prefactors, which treat the adatom alone, on a held slab, as a quantum harmonic oscillator. The prefactors haven't been checked against measurements, and an error of 0.1 eV in a barrier changes a rate 49-fold at 25 °C and 5.6-fold at 400 °C.", "hopping, in the easiest direction": {"prefactor": "7.9e11, 7.9e11, 7.9e11, 7.9e11 (from vibrations of 0.8, 2.3 and 3.5 THz at the site, and 2.2 and 3.6 THz across the saddle)", "r²SCAN+rVV10": "7.9e4, 2.0e6, 8.1e7, 6.3e8", "PBEsol": "6.8e4, 1.8e6, 7.4e7, 5.8e8", "RPBE": "1.4e6, 2.0e7, 4.1e8, 2.2e9", "fastest_over_slowest": "20, 11, 5.5, 3.8"}}, "routes_in_r²SCAN+rVV10": {"barrier for hopping, in the easiest direction": "Routes of this height span the whole plane. On the corrected potential one of them has 1 move, of 2.9 Å, and advances by (2.9, 0.0) Å."}, "sites_and_saddles_in_r²SCAN+rVV10": {"lowest site": {"place": "a long bridge (the lattice's own site)", "nearest_neighbours_A": "2 Ta at 2.67, 2 Ta at 3.01", "height_over_the_clean_slab's_outermost_atom_A": 2.01, "most_displaced_atom_of_the_slab": "Ta, by 0.13 Å", "adatom's_Bader_charge_e": -0.74, "adatom's_Hirshfeld_moment_muB": 0.0, "change_in_the_work_function_eV": -0.2, "atoms_around_the_adatom_A": "Au 0.00 0.00 0.00; Ta -1.02 -1.45 -2.00; Ta 1.03 1.45 -2.00; Ta -1.86 1.32 -1.96; Ta 1.87 -1.32 -1.96; Ta 0.00 0.00 -4.21"}, "saddle of the hop": {"energy_over_the_lowest_site_eV": 0.414, "place": "a short bridge", "nearest_neighbours_A": "2 Ta at 2.63", "height_over_the_clean_slab's_outermost_atom_A": 2.11, "most_displaced_atom_of_the_slab": "Ta, by 0.11 Å", "adatom's_Bader_charge_e": -0.72, "adatom's_Hirshfeld_moment_muB": 0.0, "change_in_the_work_function_eV": -0.21, "adatom's_rough_share_of_the_motion_along_the_path": 0.95, "atoms_around_the_adatom_A": "Au 0.00 0.00 0.00; Ta -1.53 -0.02 -2.14; Ta 1.53 0.01 -2.13; Ta 0.47 2.67 -2.04; Ta -0.46 -2.68 -2.03; Ta -2.40 2.70 -2.09; Ta 2.40 -2.71 -2.09"}}, "clean_surface": {"work_function_eV": {"r²SCAN+rVV10": 4.99, "PBEsol": 4.88, "RPBE": 4.65}, "top_layer's_d_band_centre_from_the_Fermi_level_eV": {"r²SCAN+rVV10": {"Ta": 1.23}}}, "free_atom": {"moment_muB": {"r²SCAN+rVV10": 1.0, "PBEsol": 1.0, "RPBE": 1.0}}, "run_times": ["r²SCAN+rVV10 relaxation of a bulk metal in the DFT code (1 atoms): 12 s on 8 vCPUs (AMD EPYC).", "r²SCAN+rVV10 relaxation of a clean slab (64 atoms): 846 s on 16 vCPUs (AMD EPYC).", "search for sites and paths on the learned potential PET-MAD-S v1.6.0 (65 atoms): 187 s on 8 vCPUs (AMD EPYC).", "r²SCAN+rVV10 single points that steer the search in the DFT code, 2 runs (65 atoms): 163 to 201 s each on 16 vCPUs (AMD EPYC 9755, Intel Xeon).", "search for sites and paths on the learned potential PET-OMAD-S v1.0.0, corrected to the DFT points so far, 2 runs (65 atoms): 100 to 205 s each on 8 vCPUs (AMD EPYC).", "r²SCAN+rVV10 points that settle a minimum, and its search for lower states, in the DFT code (65 atoms): 2,123 s on 16 vCPUs (Intel Xeon).", "r²SCAN+rVV10 points that settle a saddle, and its search for lower states, in the DFT code (65 atoms): 3,162 s on 16 vCPUs (Intel Xeon).", "r²SCAN+rVV10 single point of a clean slab, with the search for lower states, in the DFT code (64 atoms): 767 s on 16 vCPUs (AMD EPYC).", "r²SCAN+rVV10 states of a free atom in the DFT code (1 atoms): 21 s on 8 vCPUs (AMD EPYC).", "r²SCAN+rVV10 single points for the adatom's vibrations in the DFT code, 2 runs (65 atoms): 432 to 781 s each on 16 vCPUs (AMD EPYC, Intel Xeon).", "PBEsol relaxation of a bulk metal in the DFT code (1 atoms): 8 s on 8 vCPUs (AMD EPYC).", "PBEsol relaxation of a clean slab, 2 runs (64 atoms): 30 to 420 s each on 16 vCPUs (AMD EPYC).", "PBEsol single point of a clean slab, with the search for lower states, in the DFT code (64 atoms): 391 s on 16 vCPUs (AMD EPYC).", "PBEsol states of a free atom in the DFT code (1 atoms): 10 s on 8 vCPUs (AMD EPYC).", "PBEsol points that settle a minimum, and its search for lower states, in the DFT code (65 atoms): 1,304 s on 16 vCPUs (Intel Xeon Platinum 8375C).", "PBEsol points that settle a saddle, and its search for lower states, in the DFT code (65 atoms): 606 s on 16 vCPUs (Intel Xeon).", "RPBE relaxation of a bulk metal in the DFT code (1 atoms): 9 s on 8 vCPUs (AMD EPYC).", "RPBE relaxation of a clean slab, 2 runs (64 atoms): 38 to 529 s each on 16 vCPUs (AMD EPYC).", "RPBE single point of a clean slab, with the search for lower states, in the DFT code (64 atoms): 413 s on 16 vCPUs (AMD EPYC).", "RPBE states of a free atom in the DFT code (1 atoms): 9 s on 8 vCPUs (AMD EPYC).", "RPBE points that settle a minimum, and its search for lower states, in the DFT code (65 atoms): 1,386 s on 16 vCPUs (AMD EPYC 9755).", "RPBE points that settle a saddle, and its search for lower states, in the DFT code (65 atoms): 1,193 s on 16 vCPUs (Intel Xeon)."]}